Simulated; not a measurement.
{"material": "amorphous SiO₂/largely crystalline HfO₂ with an oxide layer of Tl, at 10.9×10¹⁴ cations/cm²", "family": "thinner and thicker dipole layers between amorphous silica and largely crystalline hafnia", "design": {"dopant": "Tl", "codopant": null, "share": 50, "cations": 12}, "added_cations_1e14_per_cm2": {"Tl": 10.88}, "method": "Learned potentials made this structure. NEP89 quenched the two films, and PET-MAD relaxed them, and then, with every mass set to 25 u, melted the middle of the stack at 5000 K, held it at 3200 K for 4.5 ps, cooled it to 1400 K in 9 ps and then to 100 K, and relaxed it. r²SCAN at 500 eV (PAW, Γ point, dipole correction) then relaxed it for up to 12 steps, towards 0.12 eV/Å. Atoms tagged 0 stayed where the potentials put them, and those tagged 2 moved as one body. The undoped stacks' and crystalline oxides' values were calculated beforehand in the DFT code, with the same PAW files. A threshold shift is the vacuum step of a blank, which is the same stack with a layer of HfO₂, less this stack's. The blank's layer has as many cations as this one. What HSE06 adds to the blank is taken from a blank with eight. No cell was tested for whether bonds still join the silica to the hafnia.", "check_against_measurements": "At this dose the method failed its check. With La, Al and Y, mean shifts from the blank were 0.37 V off, where predicting no shift gives 0.29, though the three came out in the measured order. From the stack with no layer, which wasn't the check's zero, they were 0.20 V off. The measured values were interpolated or scaled from other doses, and the other elements and quantities are unchecked at this one. No measured shift was compared for Tl.", "limits": "There is no silicon channel, gate metal or fixed charge, and the layer was put at the interface by hand. The potentials have no explicit long-range electrostatics. PET-MAD's energies favour large dipoles more than r²SCAN's do, so it probably exaggerates differences between layers. The slab's free faces can set its gap. The melt's height is fixed by an assumed volume for each oxide, which the added thickness mostly repeats.", "note": "This is one small glass. Its step scatters from glass to glass by 0.6 to 1.2 V, depending on the layer, so only the mean of many is a prediction. A state's shares are as the DFT code divides it among the atoms, and another division would give other shares.", "zero_of_the_shifts": "The blank only adds HfO₂ to HfO₂, which should shift nothing, yet its vacuum step lies 0.41 ± 0.05 V from that of the stack with no layer, for an unknown cause. So the zero of these shifts is unsure by about that much, and those from the blank were mostly more negative than the measured ones.", "threshold_shift_of_all_cells_V": {"mean": -1.462, "standard_error": 0.076, "cells": 119, "mean_from_the_stack_with_no_layer": -1.042}, "r2SCAN": {"vacuum_step_hafnia_less_silica_eV": -0.04, "slab_gap_eV": 2.598, "highest_filled_state_shares": {"O": 0.5, "Si": 0.0, "Hf": 0.03, "Tl": 0.47}, "lowest_empty_state_shares": {"O": 0.29, "Si": 0.01, "Hf": 0.04, "Tl": 0.65}, "threshold_shift_V": -0.971, "largest_force_left_eV_per_angstrom": 0.097, "dopants": {"Tl": {"effective_coordination_number": 2.69, "oxygen_bond_angstrom": 2.496, "share_of_its_oxygens_on_Si": 0.26, "share_of_its_oxygens_on_Hf": 0.74}}, "Si_O_Si_bridges": 46, "oxygens_on_one_Si": 4, "O_O_bonds": 0}, "structure_from_the_learned_potentials": {"cell_angstrom": [10.5, 10.5, 31.0], "elements": "O O Si O O O O O O Si Si O Si Si Si O O O Si O O O Si O O O Si Si O O Si O O O Si O Si O O Si O O O O O Si O Si O Si Si O O Si Si Si O O O O O Si O O O O Si Si O O O O Hf O O Hf Hf O O Hf O O O Hf O O O O O O O O O Hf O O O Hf Hf O O Hf O Hf O O Hf O Hf O Hf O O O Hf O Hf Hf O O O O O Hf Hf O Hf Hf Hf Hf O O O O O O Hf O O O O Hf O O O Tl O Tl O O O Tl Tl Tl Tl O Tl Tl Tl Tl Tl Tl", "tags": "011110111000001011111011111000010110111000100010011000110110111011010101211221211111222112112222112221111222212121111222221121121111112211222222111111111111111111", "positions_angstrom": [[4.499, 5.243, 8.32], [1.832, 2.36, 10.03], [5.149, 4.255, 14.244], [5.859, 6.974, 12.873], [2.022, 8.096, 11.648], [5.368, 9.921, 8.15], [5.136, 8.062, 15.204], [9.237, 0.887, 9.754], [10.388, 6.694, 10.531], [0.792, 3.009, 8.971], [7.914, 2.068, 6.696], [8.447, 5.785, 8.83], [2.76, 0.124, 5.956], [0.438, 2.083, 6.186], [8.912, 6.954, 9.895], [2.792, 8.955, 5.542], [1.523, 5.58, 12.3], [8.886, 8.54, 9.362], [0.805, 6.993, 11.892], [7.825, 7.006, 11.119], [0.431, 9.651, 10.473], [0.823, 3.657, 5.801], [6.258, 7.367, 11.395], [6.261, 0.857, 10.113], [8.257, 10.003, 11.511], [8.0, 2.73, 11.406], [1.596, 1.904, 11.581], [3.788, 9.513, 8.343], [1.086, 4.467, 8.252], [6.609, 2.054, 5.691], [2.963, 7.455, 6.373], [3.409, 4.795, 10.727], [4.731, 3.863, 6.066], [6.171, 3.687, 13.074], [4.809, 4.986, 9.937], [4.02, 1.155, 5.537], [2.803, 4.599, 12.221], [7.73, 7.447, 14.706], [5.927, 9.002, 11.319], [8.201, 5.135, 7.373], [9.337, 1.757, 5.943], [6.716, 5.608, 6.804], [10.484, 1.88, 11.88], [8.079, 3.522, 7.4], [2.84, 0.066, 7.575], [6.01, 0.874, 8.566], [5.44, 6.436, 10.362], [5.057, 2.26, 6.224], [9.622, 5.495, 6.602], [9.344, 2.186, 10.739], [6.42, 2.8, 11.767], [3.342, 8.028, 7.85], [1.396, 0.926, 5.496], [5.08, 5.308, 6.791], [1.996, 9.552, 10.929], [6.165, 7.081, 14.48], [7.493, 1.018, 7.887], [2.197, 0.408, 11.859], [3.85, 4.879, 13.411], [1.676, 6.366, 6.39], [5.703, 3.658, 10.501], [6.666, 10.448, 11.394], [9.925, 3.332, 9.776], [4.261, 6.503, 5.993], [3.228, 9.612, 9.883], [10.352, 7.461, 13.074], [0.707, 5.04, 6.74], [9.348, 9.846, 10.233], [0.707, 1.94, 7.768], [2.328, 3.037, 12.467], [5.08, 1.998, 7.837], [6.199, 1.187, 12.391], [9.058, 4.715, 23.965], [7.432, 7.648, 19.844], [1.893, 4.263, 17.839], [3.807, 2.128, 25.071], [7.307, 2.129, 25.073], [0.42, 2.103, 19.4], [5.556, 6.077, 25.446], [0.11, 0.494, 18.07], [2.092, 10.191, 21.79], [3.845, 9.938, 19.915], [2.181, 7.39, 21.266], [5.766, 9.063, 19.993], [0.303, 8.851, 23.689], [9.06, 3.273, 25.495], [3.806, 8.851, 23.686], [0.212, 7.587, 19.612], [7.395, 10.34, 19.912], [3.811, 6.129, 23.487], [5.599, 2.118, 21.046], [1.772, 9.955, 17.934], [7.301, 8.85, 23.688], [9.051, 9.963, 23.972], [7.305, 6.131, 23.487], [9.052, 0.829, 25.445], [0.437, 5.025, 19.807], [9.046, 8.937, 20.181], [5.554, 9.967, 23.975], [7.311, 3.6, 23.679], [2.056, 3.27, 25.489], [0.274, 1.149, 21.396], [5.23, 7.419, 21.011], [3.809, 6.038, 21.383], [10.134, 1.401, 16.45], [0.307, 6.131, 23.486], [5.559, 4.717, 23.964], [5.555, 0.832, 25.452], [0.304, 7.374, 25.075], [9.134, 7.53, 21.693], [3.805, 7.375, 25.075], [0.416, 6.718, 16.645], [9.051, 8.519, 25.5], [5.584, 10.185, 21.852], [0.313, 6.322, 21.374], [5.603, 9.112, 18.042], [7.33, 6.352, 21.467], [0.305, 2.128, 25.069], [2.054, 6.075, 25.442], [3.809, 3.599, 23.677], [2.055, 0.828, 25.442], [0.303, 0.88, 23.486], [5.693, 5.072, 21.841], [7.252, 1.121, 21.46], [7.301, 7.375, 25.076], [3.578, 4.887, 19.808], [2.036, 3.531, 19.89], [2.054, 9.962, 23.97], [1.31, 6.148, 18.255], [2.028, 8.932, 19.91], [0.294, 10.114, 20.069], [8.903, 5.054, 21.711], [3.406, 2.067, 19.446], [9.049, 10.196, 21.88], [3.813, 0.88, 23.488], [2.055, 8.518, 25.498], [3.78, 1.047, 21.259], [2.008, 2.241, 21.545], [7.302, 0.881, 23.489], [0.307, 3.6, 23.675], [5.552, 8.522, 25.504], [2.059, 4.714, 23.964], [9.055, 6.077, 25.444], [5.558, 3.275, 25.49], [8.975, 2.179, 21.287], [2.435, 2.97, 15.724], [5.938, 5.508, 14.939], [8.931, 5.529, 13.599], [9.194, 9.554, 18.104], [4.724, 3.168, 15.303], [1.985, 4.905, 21.861], [8.498, 6.946, 17.178], [3.928, 0.484, 17.538], [1.785, 8.436, 15.799], [8.825, 3.733, 19.555], [2.731, 7.498, 18.524], [9.311, 9.335, 14.151], [9.82, 3.62, 16.346], [4.393, 10.174, 14.336], [5.356, 3.46, 18.804], [4.977, 6.798, 17.494], [7.271, 10.39, 16.789]]}, "structure_after_r2SCAN": {"cell_angstrom": [10.5, 10.5, 31.0], "elements": "O O Si O O O O O O Si Si O Si Si Si O O O Si O O O Si O O O Si Si O O Si O O O Si O Si O O Si O O O O O Si O Si O Si Si O O Si Si Si O O O O O Si O O O O Si Si O O O O Hf O O Hf Hf O O Hf O O O Hf O O O O O O O O O Hf O O O Hf Hf O O Hf O Hf O O Hf O Hf O Hf O O O Hf O Hf Hf O O O O O Hf Hf O Hf Hf Hf Hf O O O O O O Hf O O O O Hf O O O Tl O Tl O O O Tl Tl Tl Tl O Tl Tl Tl Tl Tl Tl", "tags": "011110111000001011111011111000010110111000100010011000110110111011010101211221211111222112112222112221111222212121111222221121121111112211222222111111111111111111", "positions_angstrom": [[4.499, 5.243, 8.32], [1.815, 2.338, 10.025], [4.996, 4.15, 14.185], [6.0, 6.962, 13.007], [1.935, 8.109, 11.703], [5.368, 9.921, 8.15], [5.204, 7.923, 15.342], [9.211, 0.89, 9.739], [10.321, 6.745, 10.598], [0.792, 3.009, 8.971], [7.914, 2.068, 6.696], [8.447, 5.785, 8.83], [2.76, 0.124, 5.956], [0.438, 2.083, 6.186], [8.872, 6.972, 9.904], [2.792, 8.955, 5.542], [1.46, 5.557, 12.268], [8.858, 8.541, 9.325], [0.719, 6.99, 11.981], [7.76, 7.012, 11.078], [0.402, 9.653, 10.419], [0.823, 3.657, 5.801], [6.23, 7.328, 11.484], [6.224, 0.801, 10.11], [8.211, 9.981, 11.469], [7.96, 2.72, 11.387], [1.561, 1.885, 11.574], [3.788, 9.513, 8.343], [1.086, 4.467, 8.252], [6.609, 2.054, 5.691], [2.963, 7.455, 6.373], [3.321, 4.728, 10.66], [4.731, 3.863, 6.066], [6.104, 3.64, 13.076], [4.762, 4.955, 9.959], [4.02, 1.155, 5.537], [2.732, 4.582, 12.168], [7.736, 7.079, 15.066], [5.868, 8.961, 11.396], [8.201, 5.135, 7.373], [9.337, 1.757, 5.943], [6.716, 5.608, 6.804], [10.45, 1.868, 11.867], [8.079, 3.522, 7.4], [2.84, 0.066, 7.575], [6.01, 0.874, 8.566], [5.342, 6.386, 10.503], [5.057, 2.26, 6.224], [9.622, 5.495, 6.602], [9.312, 2.184, 10.729], [6.381, 2.763, 11.772], [3.342, 8.028, 7.85], [1.396, 0.926, 5.496], [5.08, 5.308, 6.791], [1.947, 9.533, 10.923], [6.194, 6.883, 14.633], [7.493, 1.018, 7.887], [2.158, 0.393, 11.841], [3.816, 4.912, 13.303], [1.676, 6.366, 6.39], [5.653, 3.621, 10.499], [6.619, 10.407, 11.412], [9.917, 3.324, 9.765], [4.261, 6.503, 5.993], [3.192, 9.579, 9.876], [10.342, 7.387, 13.239], [0.707, 5.04, 6.74], [9.311, 9.843, 10.213], [0.707, 1.94, 7.768], [2.275, 3.023, 12.468], [5.08, 1.998, 7.837], [6.16, 1.16, 12.383], [8.148, 3.463, 24.245], [6.509, 6.408, 20.139], [1.017, 3.088, 18.089], [2.896, 0.876, 25.35], [6.396, 0.877, 25.352], [-0.461, 0.834, 19.61], [4.646, 4.826, 25.725], [-0.722, -0.791, 18.324], [1.193, 8.941, 22.081], [2.938, 8.714, 20.206], [1.245, 6.138, 21.583], [4.844, 7.815, 20.266], [-0.608, 7.6, 23.969], [8.149, 2.021, 25.774], [2.896, 7.599, 23.966], [-0.687, 6.335, 19.867], [6.488, 9.089, 20.179], [2.9, 4.877, 23.766], [4.696, 0.868, 21.348], [0.925, 8.655, 18.268], [6.391, 7.598, 23.967], [8.141, 8.712, 24.252], [6.394, 4.879, 23.766], [8.142, -0.423, 25.724], [-0.451, 3.784, 20.056], [8.139, 7.692, 20.461], [4.644, 8.715, 24.255], [6.401, 2.349, 23.958], [1.145, 2.018, 25.768], [-0.638, -0.097, 21.673], [4.251, 6.19, 21.242], [2.896, 4.798, 21.668], [9.729, -0.008, 16.558], [-0.603, 4.88, 23.765], [4.649, 3.465, 24.243], [4.645, -0.42, 25.731], [-0.607, 6.122, 25.355], [8.242, 6.28, 21.959], [2.895, 6.123, 25.355], [-0.276, 5.649, 16.801], [8.14, 7.267, 25.779], [4.69, 8.928, 22.125], [-0.595, 5.056, 21.646], [4.659, 7.906, 18.301], [6.448, 5.075, 21.743], [-0.605, 0.876, 25.348], [1.144, 4.823, 25.721], [2.899, 2.347, 23.956], [1.145, -0.423, 25.722], [-0.608, -0.372, 23.765], [4.787, 3.843, 22.118], [6.363, -0.137, 21.74], [6.391, 6.123, 25.356], [2.716, 3.59, 20.126], [1.136, 2.307, 20.158], [1.144, 8.71, 24.25], [0.409, 4.973, 18.505], [1.146, 7.686, 20.249], [-0.598, 8.858, 20.358], [7.998, 3.795, 21.976], [2.519, 0.821, 19.727], [8.13, 8.945, 22.155], [2.902, -0.372, 23.767], [1.144, 7.266, 25.777], [2.876, -0.197, 21.549], [1.088, 0.994, 21.797], [6.392, -0.371, 23.768], [-0.603, 2.348, 23.954], [4.642, 7.27, 25.784], [1.148, 3.462, 24.243], [8.145, 4.825, 25.723], [4.647, 2.023, 25.77], [8.079, 0.926, 21.531], [2.314, 2.394, 15.661], [5.76, 5.336, 15.004], [9.277, 5.296, 14.184], [8.322, 8.315, 18.373], [4.441, 3.023, 15.131], [1.064, 3.648, 22.127], [7.765, 5.983, 17.388], [2.95, -0.598, 17.795], [1.306, 7.28, 16.16], [7.97, 2.456, 19.711], [1.881, 6.201, 18.887], [8.937, 9.256, 14.362], [9.464, 2.318, 16.532], [3.817, 9.458, 14.339], [4.504, 2.26, 19.248], [4.092, 5.795, 17.438], [6.297, 9.412, 17.282]]}, "run_times": ["melt and quench of 2 cells with the learned potential PET-MAD, 64 runs (162 atoms): 2,665 to 5,609 s each on 4 vCPUs (AMD EPYC, Intel Xeon).", "r²SCAN relaxation, 119 runs (162 atoms): 107 to 829 s each on 16 vCPUs (AMD EPYC, Intel Xeon).", "HSE06 single point, 4 runs (162 atoms): 426 to 900 s each on 16 vCPUs (AMD EPYC, Intel Xeon)."]}